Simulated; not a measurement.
{"formula": "VRhAl2", "space_group": "P4/mmm", "property": "Bader charges", "method": {"name": "r²SCAN, with Bader's analysis of the density", "program": "our DFT code", "known_error": "In our tests on over 100 crystals, our DFT code's and VASP's mean charges of an element differed by 0.01 e in the median, and by about 0.3 e at most, in perchlorates, where our DFT code's match a calculation with all the electrons."}, "notes": ["A Bader charge is not an oxidation state: in a salt it's usually smaller, and in an alloy it also counts how the atoms share the space.", "Our own script averages the atoms' charges, and gives any maximum of the density on a bond between two like atoms of a non-metal or metalloid to those atoms.", "Electrons between the atoms, as in an electride, count as an atom's unless the density has a maximum there."], "caution": "The crystal's structure or ground state is in some doubt; see the notes after the results.", "structure": {"cell": {"a": 2.946, "c": 6.467}, "sites": [["V", "1a", 0, 0, 0], ["Rh", "1b", 0, 0, 0.5], ["Al", "2h", 0.5, 0.5, 0.2698]], "relaxed_in": "r²SCAN", "starting_structure": "a calculated one from the Alexandria database"}, "values": {"mean_charges_e": {"V": 0.13, "Rh": -2.49, "Al": 1.18}, "mean_basin_volumes_Å3": {"V": 14.6, "Rh": 23.1, "Al": 9.2}}, "ground_state": {"method": "r²SCAN", "program": "our DFT code", "energy_above_hull_meV_per_atom": 70, "magnetic_order": "antiferromagnetic"}, "notes_on_the_results": {"notes": ["The remaining notes are on the crystal's structure and ground state.", "Only some starts reach its moments, and DFT often gives such a metal moments that the real one lacks, so this one's may not be real."]}, "run_times": {"this_property": ["Our DFT code, r²SCAN single point with Bader charges (8 atoms, 800 k-points, spin-polarised): 48 s on 4 vCPUs (AMD EPYC)."]}}